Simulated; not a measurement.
{"formula": "Cs2ZnBr4", "space_group": "Pnma", "property": "band gap under pressure", "method": {"name": "r²SCAN+rVV10, from cells of slightly less and more volume with the shape and atoms relaxed, at 0 K", "program": "dft", "known_error": "In our tests of r²SCAN on nine mostly stiff crystals without moments, the gap's dE/d ln V was on average 1.0 eV from the measured one and its dE/dP 7 meV per GPa, though a soft crystal's error per GPa can be many times that."}, "notes": ["The remaining notes are on the crystal's structure and ground state.", "The gap of a halide in r²SCAN+rVV10 is typically 25 to 35% too narrow, by our tests."], "caution": "Some of these results are doubtful; see the notes after them.", "structure": {"cell": {"a": 10.167, "b": 7.628, "c": 13.268}, "sites": [["Cs", "4c", 0.0264, 0.25, 0.1657], ["Cs", "4c", 0.3623, 0.25, 0.8971], ["Zn", "4c", 0.2609, 0.25, 0.5789], ["Br", "4c", 0.1889, 0.25, 0.4065], ["Br", "4c", 0.4953, 0.25, 0.6062], ["Br", "8d", 0.1681, -0.0067, 0.6543]], "relaxed_in": "r²SCAN+rVV10", "starting_structure": "a measured one from the Crystallography Open Database"}, "values": {"gap_slope_with_pressure_meV_per_GPa": 44.9, "gap_slope_with_log_volume_eV": -0.65, "least_direct_gap_slope_with_log_volume_eV": -0.65, "hydrostatic_bulk_modulus_GPa": 14.6}, "ground_state": {"method": "r²SCAN+rVV10", "program": "dft", "energy_above_hull_meV_per_atom": 0, "band_gap_eV": 4.49, "magnetic_order": "none"}, "notes_on_the_results": {"notes": ["With 2% less and more volume (steps of 0.02 in ln V), and the shape and atoms relaxed, the pressure changes by +0.31 and −0.28 GPa, which is a bulk modulus of 14.6 GPa. Each 1% of volume changes a by 0.29%, b by 0.32% and c by 0.40%.", "The r²SCAN+rVV10 gap changes by +13 meV when squeezed and by −13 meV when stretched, so dE/d ln V is −0.65 eV and dE/dP is 44.9 meV per GPa.", "The gap stays direct, so the least direct gap has nearly the same slope.", "A slope of under 1 eV in the volume is within the method's error, so even its sign is unsure."]}, "run_times": {"this_property": ["r²SCAN+rVV10 relaxation in a fixed cell, 6 runs (28 atoms, 54 k-points): from 20 s (1 step) to 41 s (4 steps) on 16 vCPUs (AMD EPYC), summing to 3.3 min.", "r²SCAN+rVV10 single point with band energies, 3 runs (28 atoms, 12 k-points, bands at 20 k-points): 17 to 32 s each on 16 vCPUs (AMD EPYC), summing to 68 s.", "Together these used 71 vCPU-minutes."]}}